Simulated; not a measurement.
{"formula": "Mg2PdAu", "space_group": "Fm-3m", "property": "Bader charges", "method": {"name": "r²SCAN, with Bader's analysis of the density", "program": "our DFT code", "known_error": "In our tests on over 100 crystals, our DFT code's and VASP's mean charges of an element differed by 0.01 e in the median, and by about 0.3 e at most, in perchlorates, where our DFT code's match a calculation with all the electrons."}, "notes": ["A Bader charge is not an oxidation state: in a salt it's usually smaller, and in an alloy it also counts how the atoms share the space.", "Our own script averages the atoms' charges, and gives any maximum of the density on a bond between two like atoms of a non-metal or metalloid to those atoms.", "Electrons between the atoms, as in an electride, count as an atom's unless the density has a maximum there.", "The values leave out spin–orbit coupling."], "structure": {"cell": {"a": 6.42}, "sites": [["Mg", "8c", 0.25, 0.25, 0.25], ["Pd", "4a", 0, 0, 0], ["Au", "4b", 0.5, 0.5, 0.5]], "relaxed_in": "r²SCAN", "starting_structure": "a calculated one from the Open Quantum Materials Database"}, "values": {"mean_charges_e": {"Mg": 1.6, "Pd": -1.37, "Au": -1.84}, "mean_basin_volumes_Å3": {"Mg": 5.6, "Pd": 25.4, "Au": 29.7}}, "ground_state": {"method": "r²SCAN", "program": "our DFT code", "energy_above_hull_meV_per_atom": 0, "magnetic_order": "none"}, "run_times": {"this_property": ["Our DFT code, r²SCAN single point with Bader charges (4 atoms, 15×15×15 k-mesh): 9 s on 4 vCPUs (AMD EPYC)."]}}